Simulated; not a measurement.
{"subject": "Diffusion of one Ir adatom on bare monoclinic HfO₂(-111)", "series": ["Adatoms on bare monoclinic HfO₂(-111), in which the adatom changes", "Ir adatoms on bare faces of compounds and semiconductors, in which the substrate changes"], "substrate": "The cell has Hf₃₆O₇₂ and one adatom, in 11.87 × 12.09 Å at 114°, and is 24.3 Å high. The slab was cut from the bulk crystal, with 3 trilayers, of which the lowest is held. Its back is bare. Its lattice constants are r²SCAN+rVV10's. The clean slab was relaxed in each semilocal method, also from one random shake, which found nothing lower by over 0.02 eV.", "method": {"r²SCAN+rVV10": "Plane-wave PAW in the DFT code, with a cutoff of 570 eV (the middle of a smooth one), 2 × 2 k-points centred on Γ, Gaussian smearing of 0.01 eV extrapolated to zero, and a dipole correction. Spin is collinear, with a free moment. Each site and saddle is converged to 0.03 eV/Å on DFT's own forces, and each saddle's DFT curvature along its path is negative or nearly zero, unless a doubt says otherwise. Forces had an SCF tolerance of 1e-6 eV an atom, which is looser than the default. Each energy had the default, and the program's search for lower electronic states.", "rev-vdW-DF2": "Converged in the same way in the same cell, with a cutoff of 510 eV. Its points began at r²SCAN+rVV10's, and it had no search of its own for other sites or paths.", "PBEsol": "Converged in the same way in the same cell, with a cutoff of 510 eV. Its points began at r²SCAN+rVV10's, and it had no search of its own for other sites or paths.", "HSE06+D3(BJ)": "Single points on r²SCAN+rVV10's structures, at 510 eV, with the search for lower electronic states. D3 has its published weights, under which its coefficients can jump along a path, so the barriers are HSE06's without it. Only each route's highest saddle was repeated.", "search": "The learned potential PET-MAD-S v1.6.0, corrected to this case's 303 r²SCAN+rVV10 points, proposed the structures. From 31 unlike places it found 22 sites and traced 59 paths between sites. Exchange with the surface's atoms isn't covered. Every energy here is DFT's, but which sites a saddle joins, and the stability of each point in other directions, rest on that corrected potential. Routes that stop at a minimum beneath the surface weren't sought.", "left_out": "The energies have no zero-point or thermal part, and no spin–orbit coupling. The cell is neutral, and the surface has no defects but those named."}, "known_errors": ["Against 87 measured barriers on flat faces, mostly of metals, r²SCAN+rVV10's median error is 26% (0.08 eV), more often too high than too low, which misses our mark of 20%. Between cases that share an adatom or a substrate and differ by over 0.1 eV, it has the right order in 169 of 186 pairs, with a mean error of 47% of the mean difference. The measurements have errors too, and those of different laboratories sometimes differ severalfold. Only 9 of them aren't on metals (Ge(001), Si(001), TiO2(110), graphene), and there the median error is 31% (0.09 eV), or 26% in PBEsol.", "Against 26 measured adsorption energies of metal atoms, nearly all on metals, r²SCAN+rVV10's median error is 26% (0.53 eV; always guessing the measured median gives 15%), and it binds too strongly in 21. That misses our mark of 10%.", "A harder search from other starts, begun on another potential, was made for 19 random cases of this sort (4 slower ones, on the less symmetric faces above all, had not ended, and may do worse). It changed 1 of 18 barriers by over 0.03 eV (+0.12 eV), and 3 more had a value in only one of the searches. Rearranged structures are only met by chance, and it met one over 0.1 eV below the usual search's lowest in 4 of those cases. In one its lowest site was 0.1 eV (3%) lower.", "Thicker or wider slabs of this sort weren't tried with an adatom."], "meanings": "An adsorption energy is from the clean slab and the free atom, and is negative where the atom binds. A barrier for hopping is the highest saddle on the lowest route that was found from the adatom's lowest site to a copy of it, less that site's energy. A structure counts as rearranged, and not as a site, if an atom of the slab has left its place, or if the adatom lies over 2 Å below where it would touch the slab from above (by covalent radii).", "doubts": ["Some of these results are doubtful; see the notes after them."], "energies_eV": {"adsorption energy": {"r²SCAN+rVV10": -2.991, "rev-vdW-DF2": -3.122, "HSE06+D3(BJ)": -2.64}, "adsorption energy in the rearranged structure": {"r²SCAN+rVV10": -4.143}}, "not_found": ["PBEsol lacks a value where a point relaxed away to another place.", "The barrier for hopping in the easiest direction isn't given in r²SCAN+rVV10, rev-vdW-DF2 and HSE06, as r²SCAN+rVV10's lowest route runs below the site from which it starts, by 0.85 eV on the corrected potential, so the atom may be trapped on the way. That route's top lies 0.88, 0.86 and 0.52 eV above the site.", "r²SCAN+rVV10 has no barrier for hopping in any other direction, as its search was stopped before it had converged both the site and the saddle."], "agreement_between_methods": ["The adsorption energy spans 0.482 eV among these 3 methods, or 17% of their mean size.", "They agree on the sign of each energy that more than one of them gives."], "sites_and_saddles_in_r²SCAN+rVV10": {"lowest site": {"nearest_neighbours_A": "1 O at 2.01, 1 O at 2.27, 1 Hf at 2.67, 1 Hf at 2.79, 1 O at 2.80, 1 Hf at 2.92", "height_over_the_clean_slab's_outermost_atom_A": 0.44, "most_displaced_atom_of_the_slab": "O, by 0.70 Å", "adatom's_Bader_charge_e": -0.09, "adatom's_Hirshfeld_moment_muB": 0.89, "cell's_moment_muB": 1.0, "highest_filled_and_lowest_empty_level_at_the_sampled_k_points_from_the_vacuum_eV": {"r²SCAN+rVV10": [-5.3, -3.72], "HSE06+D3(BJ)": [-5.6, -3.18]}, "atoms_around_the_adatom_A": "Ir 0.00 0.00 0.00; O 0.07 1.96 -0.41; O -0.09 -0.13 -2.26; Hf -2.02 -0.72 -1.59; Hf 1.32 1.42 -2.01; O -0.70 -2.42 -1.22; Hf 1.17 -1.93 -1.86; O -2.63 1.37 -1.00; O 3.11 1.39 -0.92; O 2.42 -0.40 -2.60; Hf -1.42 3.15 -1.39; O -0.38 2.56 -2.95; O 3.09 -2.40 -1.03; O -3.19 -2.33 -0.92"}, "saddle of the hop in the easiest direction, whose barrier isn't given": {"energy_over_the_lowest_site_eV": 0.876, "nearest_neighbours_A": "1 O at 1.86, 1 Hf at 2.70", "height_over_the_clean_slab's_outermost_atom_A": 1.36, "most_displaced_atom_of_the_slab": "O, by 0.48 Å", "adatom's_Bader_charge_e": -0.1, "adatom's_Hirshfeld_moment_muB": 0.9, "cell's_moment_muB": 1.0, "highest_filled_and_lowest_empty_level_at_the_sampled_k_points_from_the_vacuum_eV": {"r²SCAN+rVV10": [-4.82, -3.71], "HSE06+D3(BJ)": [-5.35, -2.92]}, "adatom's_rough_share_of_the_motion_along_the_path": 0.89, "atoms_around_the_adatom_A": "Ir 0.00 0.00 0.00; O 0.24 -1.27 -1.33; Hf -1.48 -0.36 -2.23; O -0.26 1.21 -2.76; O -2.59 1.53 -1.82; Hf 1.73 1.77 -2.77; Hf 1.24 -2.18 -2.90; O 2.18 -0.22 -3.31; O -2.63 -2.30 -1.90; O -0.52 -1.35 -3.79; Hf -1.39 3.01 -2.56; O 3.04 -2.22 -1.83"}, "other site 1": {"energy_over_the_lowest_site_eV": 0.082, "nearest_neighbours_A": "1 O at 2.07, 1 O at 2.15, 1 Hf at 2.54, 1 O at 2.69, 1 Hf at 2.89", "height_over_the_clean_slab's_outermost_atom_A": 0.56, "most_displaced_atom_of_the_slab": "O, by 0.43 Å", "adatom's_Bader_charge_e": 0.02, "adatom's_Hirshfeld_moment_muB": 0.89, "cell's_moment_muB": 1.0, "highest_filled_and_lowest_empty_level_at_the_sampled_k_points_from_the_vacuum_eV": {"r²SCAN+rVV10": [-5.02, -3.54]}, "atoms_around_the_adatom_A": "Ir 0.00 0.00 0.00; O -1.63 -1.16 -0.50; O 1.58 1.13 -0.93; Hf -0.32 1.59 -1.96; O 0.21 -0.41 -2.65; Hf 2.19 -0.89 -1.66; O 1.05 -2.54 -1.07; O -2.30 1.04 -1.90; Hf -0.76 -2.32 -2.07; Hf -3.45 -0.58 -1.47; O -1.41 3.37 -1.65"}, "other site 2": {"energy_over_the_lowest_site_eV": 0.298, "nearest_neighbours_A": "1 O at 1.93, 1 O at 2.06, 1 Hf at 2.44", "height_over_the_clean_slab's_outermost_atom_A": 0.56, "most_displaced_atom_of_the_slab": "O, by 1.25 Å, with its neighbours 1 Ir at 1.93, 1 Hf at 2.14, 1 Hf at 2.28 Å", "adatom's_Bader_charge_e": 0.02, "adatom's_Hirshfeld_moment_muB": 0.79, "cell's_moment_muB": 1.0, "highest_filled_and_lowest_empty_level_at_the_sampled_k_points_from_the_vacuum_eV": {"r²SCAN+rVV10": [-4.83, -3.97]}, "atoms_around_the_adatom_A": "Ir 0.00 0.00 0.00; O 1.89 -0.38 -0.12; O -1.93 0.56 -0.46; Hf -0.99 -0.33 -2.20; Hf 2.20 1.12 -1.62; O 0.17 1.59 -2.54; O 0.31 -2.04 -2.66; O -2.14 -1.95 -1.81; Hf 2.21 -2.28 -1.34; O 1.62 3.23 -1.12; O 3.36 -0.68 -2.00; Hf -3.50 1.42 -1.43; O -2.19 3.05 -1.54; O -2.62 0.67 -3.06; Hf -0.26 3.59 -2.00"}, "rearranged structure": {"energy_over_the_lowest_site_eV": -1.151, "nearest_neighbours_A": "1 O at 1.90, 1 O at 2.08, 1 Hf at 2.62, 1 Hf at 2.68, 1 Hf at 3.10", "height_over_the_clean_slab's_outermost_atom_A": 0.45, "most_displaced_atom_of_the_slab": "O, by 1.73 Å, with its neighbours 1 Ir at 1.90, 1 Hf at 1.96 Å", "adatom's_Bader_charge_e": -0.06, "adatom's_Hirshfeld_moment_muB": 0.76, "cell's_moment_muB": 1.0, "highest_filled_and_lowest_empty_level_at_the_sampled_k_points_from_the_vacuum_eV": {"r²SCAN+rVV10": [-4.98, -4.02]}, "atoms_around_the_adatom_A": "Ir 0.00 0.00 0.00; O -1.89 0.12 0.11; O 1.90 0.71 -0.48; Hf 0.65 2.06 -1.49; Hf 0.09 -2.17 -1.57; Hf -2.56 0.39 -1.71; O 2.07 -1.55 -1.85; O -1.20 1.86 -2.52; O -1.91 -1.55 -2.31; O 1.66 1.24 -3.00; Hf 3.24 0.11 -1.96; O -0.49 3.81 -0.96; O -1.16 -3.69 -0.89"}}, "clean_surface": {"band_edges_on_a_Γ_centred_2x2_mesh_from_the_vacuum_eV": {"r²SCAN+rVV10": [-6.84, -2.36], "HSE06+D3(BJ)": [-7.53, -1.91]}, "the_same_at_the_k_points_of_the_adatom's_runs,_which_can_miss_the_edges": {"r²SCAN+rVV10": [-6.84, -2.36], "HSE06+D3(BJ)": [-7.53, -1.91]}}, "free_atom": {"moment_muB": {"r²SCAN+rVV10": 3.0, "rev-vdW-DF2": 3.0, "PBEsol": 3.0, "HSE06+D3(BJ)": 3.0}}, "notes_on_the_results": {"doubts": ["The search in r²SCAN+rVV10 ended with a site or path that DFT hadn't converged and that might change a barrier.", "r²SCAN+rVV10 converged on a lower minimum than the one given, which the search's last paths don't include, so it may have missed a lower site.", "The search met a structure in which the atom has gone beneath the surface, or displaced or reacted with its atoms, and which is 1.15 eV lower in r²SCAN+rVV10. So any barriers are those of a metastable adatom, and the barrier to that structure, which wasn't calculated, may be lower.", "In r²SCAN+rVV10 a path between sites that is lower than the hop leads down into a rearranged structure, on the corrected potential. It wasn't counted as a hop, so the atom may well sink or react before it hops, and no rates are given."]}, "run_times": ["r²SCAN+rVV10 relaxation of a clean slab (108 atoms): 314 s on 16 vCPUs (AMD EPYC).", "search for sites and paths on the learned potential PET-MAD-S v1.6.0 (109 atoms): 10,394 s on 16 vCPUs (AMD EPYC).", "r²SCAN+rVV10 single points that steer the search in the DFT code, 35 runs (109 atoms): 364 to 2,038 s each on 16 vCPUs (AMD EPYC, Intel Xeon, Intel Xeon 6975P-C, Intel Xeon Platinum 8259CL).", "search for sites and paths on the learned potential PET-MAD-S v1.6.0, corrected to the DFT points so far, 10 runs (109 atoms): 7,606 to 20,150 s each on 16 vCPUs (AMD EPYC, Intel Xeon).", "r²SCAN+rVV10 points that settle a minimum, and its search for lower states, in the DFT code, 4 runs (109 atoms): 973 to 7,357 s each on 16 vCPUs (AMD EPYC, Intel Xeon, Intel Xeon 6975P-C).", "r²SCAN+rVV10 points that settle a saddle, and its search for lower states, in the DFT code, 11 runs (109 atoms): 664 to 9,561 s each on 16 vCPUs (AMD EPYC, Intel Xeon, Intel Xeon 6975P-C).", "r²SCAN+rVV10 single points that steer the search in the DFT code, 10 runs (109 atoms): 18 to 46 s each on one H100.", "r²SCAN+rVV10 points that settle a minimum, and its search for lower states, in the DFT code, 2 runs (109 atoms): 117 to 136 s each on one H100.", "r²SCAN+rVV10 points that settle a saddle, and its search for lower states, in the DFT code, 13 runs (109 atoms): 79 to 627 s each on one H100.", "r²SCAN+rVV10 single point of a clean slab, with the search for lower states, in the DFT code (108 atoms): 227 s on 16 vCPUs (AMD EPYC).", "r²SCAN+rVV10 states of a free atom in the DFT code (1 atoms): 242 s on 8 vCPUs (AMD EPYC).", "r²SCAN+rVV10 single point of a clean slab, for its band edges, in the DFT code (108 atoms): 9 s on one H200.", "r²SCAN+rVV10 single points for the adatom's vibrations in the DFT code, 2 runs (109 atoms): 51 to 63 s each on one H100.", "rev-vdW-DF2 relaxation of a clean slab, 2 runs (108 atoms): 100 to 185 s each on 16 vCPUs (AMD EPYC, Intel Xeon 6975P-C).", "rev-vdW-DF2 single point of a clean slab, with the search for lower states, in the DFT code (108 atoms): 292 s on 16 vCPUs (Intel Xeon).", "rev-vdW-DF2 states of a free atom in the DFT code (1 atoms): 81 s on 8 vCPUs (AMD EPYC).", "rev-vdW-DF2 points that settle a saddle, and its search for lower states, in the DFT code, 2 runs (109 atoms): 66 to 70 s each on one H100.", "rev-vdW-DF2 points that settle a minimum, and its search for lower states, in the DFT code, 3 runs (109 atoms): 56 to 122 s each on one H100.", "PBEsol relaxation of a clean slab, 2 runs (108 atoms): 100 to 491 s each on 16 vCPUs (Intel Xeon, Intel Xeon 6975P-C).", "PBEsol single point of a clean slab, with the search for lower states, in the DFT code (108 atoms): 836 s on 16 vCPUs (Intel Xeon).", "PBEsol states of a free atom in the DFT code (1 atoms): 33 s on 8 vCPUs (AMD EPYC).", "PBEsol points that settle a saddle, and its search for lower states, in the DFT code, 2 runs (109 atoms): 68 to 129 s each on one H100.", "PBEsol points that settle a minimum, and its search for lower states, in the DFT code, 3 runs (109 atoms): 102 to 141 s each on one H100.", "HSE06+D3(BJ) single point of a clean slab, with the search for lower states, in the DFT code (108 atoms): 1,748 s on 32 vCPUs (AMD EPYC).", "HSE06+D3(BJ) states of a free atom in the DFT code (1 atoms): 86 s on 8 vCPUs (AMD EPYC).", "HSE06+D3(BJ) single point of a clean slab, for its band edges, in the DFT code (108 atoms): 179 s on 32 vCPUs (AMD EPYC).", "HSE06+D3(BJ) single points, with the search for lower states, in the DFT code (109 atoms): 245 s on one H100."]}